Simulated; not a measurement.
{"formula": "BiGeF7", "space_group": "P2_1", "property": "second-order optical susceptibility", "method": {"name": "r²SCAN perturbation theory to third order, for the electrons at low frequency with the ions held", "program": "The DFT code, with our own scripts for the figures over directions", "known_error": "In our tests on 17 crystals with gaps over 1.5 eV in r²SCAN, a main entry was typically 15% from the one measured with infrared light and at worst 3 times it, in NaNO₂, and small entries were far rougher."}, "notes": ["The response has local fields but no excitons, and keeps r²SCAN's own gap, which is about 5.5 eV on its k-mesh, though a mesh can miss the band edges.", "d is half of χ⁽²⁾, in Voigt's notation with x along a, y along b and z normal to both. Symmetry, and Kleinman's at low frequency, gives the entries that aren't listed, and all change sign in the inverted crystal.", "A powder's d is Kurtz and Perry's root mean square over orientations, which ignores phase matching. The largest d is a size, without its sign.", "If spin–orbit coupling, which this response leaves out, makes the real gap narrower than r²SCAN's is without it, the electrons' response is probably larger.", "Where a cation has a lone pair, as Pb, Bi and Sn can, r²SCAN can greatly overstate the polar distortion, as it did in PbTiO₃ and Sn₂P₂S₆.", "The tests that give the known error had no compound of Bi.", "The remaining notes are on the crystal's structure and ground state.", "Without spin–orbit coupling, the gap in r²SCAN of a compound of Pb, Bi or Po can be far wider than the real one, as it is in PbTe and Bi₂Te₃.", "With spin–orbit coupling a gap in r²SCAN is usually too narrow, so it needn't be nearer the real one than the gap without."], "values": {"powder_d_pm_per_V": 0.26, "largest_d_with_pump_and_harmonic_polarised_alike_pm_per_V": 0.39, "light_polarised_for_that_d": "at θ = 74° from z and φ = 32° from x", "d_pm_per_V": {"d16": 0.35, "d22": -0.32, "d14": 0.1, "d23": 0.08}, "refractive_indices_for_light_polarised": {"along b": 1.587, "at θ = 59° from z and φ = 180° from x": 1.59, "at θ = 31° from z and φ = 0° from x": 1.603}, "miller_ratio_pm_per_V": 0.071}, "structure": {"cell": {"a": 5.972, "b": 5.356, "c": 8.046, "beta": 100.42}, "sites": [["Bi", "2a", 0.1673, 0, 0.1833], ["Ge", "2a", 0.3004, 0.0203, 0.7191], ["F", "2a", 0.0474, 0.8403, 0.7177], ["F", "2a", 0.0884, 0.6513, 0.0335], ["F", "2a", 0.1323, 0.3064, 0.7168], ["F", "2a", 0.2492, 0.0163, 0.4943], ["F", "2a", 0.357, 0.039, 0.9489], ["F", "2a", 0.4523, 0.7126, 0.2842], ["F", "2a", 0.4762, 0.7482, 0.732]], "relaxed_in": "r²SCAN", "starting_structure": "a guess, made by putting other elements into another crystal's structure, and relaxing or resizing it with learned potentials"}, "ground_state": {"method": "r²SCAN", "program": "dft", "energy_above_hull_meV_per_atom": 0, "magnetic_order": "none"}, "notes_on_the_results": {"notes": ["Miller's ratio is the powder's d over the cube of the mean linear susceptibility. The run bounds its own numerical error at 0.01 pm/V in an entry of d."]}, "run_times": {"this_property": ["r²SCAN DFPT Raman tensors and χ⁽²⁾ with their ground state (18 atoms, 18 k-points, 48-point k-mesh for the density and further k-points of its own for the field's response): 51 s on 16 vCPUs (AMD EPYC)."]}}